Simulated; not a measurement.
{"formula": "MgMn3TiO8", "space_group": "Cm", "property": "magnetic ground state among collinear orders", "method": {"name": "r²SCAN+U (U = 1.7 eV on Mn and 1.4 eV on Ti)", "program": "dft", "known_error": "On oxides and halides with a U in our tests, it told rightly whether a magnet has a net moment or is an antiferromagnet in 158 of 184, missed measured ordered moments by 0.3 μB on average, and gave an order to 10 of 11 that really have none. Its competing phases and elements may have used any of our builds. Put on one zero, their energies agreed within 0.13 meV per atom in nine of ten, but about one magnetic run in fifty ended in another state."}, "notes": ["The moments are spins alone, and a site's is that within a sphere whose radius is about 0.4 of its atom's shortest bond.", "A label such as Mn1 counts that element's sites, in the structure's order.", "In our tests on oxides, the gap in r²SCAN with a U missed measured ones by 0.5 eV on average, and was about as often too wide as too narrow."], "caution": "Some of these results are doubtful; see the notes after them.", "values": {"magnetic_order": "antiferromagnetic", "kind_of_order_is_decided_in_this_method": true, "net_moment_μB_per_formula_unit": 0.0, "site_moments_μB": {"Mn1": [2.62, -2.62], "Mn2": [3.3, -3.3], "O3": [0.04, -0.04], "O5": [0.05, -0.05], "O6": [0.05, -0.05]}, "list_of_orders": [{"order": "spins opposed in all of the Mn2–Mn2 pairs at 2.84 Å, all at 2.94 Å, half of the Mn1–Mn2 pairs at 3.03 Å, half at 5.08 Å, all of the Mn2–Mn2 pairs at 5.26 Å and all at 5.29 Å", "energy_meV_per_magnetic_atom": -12.1}, {"order": "the ground state's order (spins opposed in all of the Mn2–Mn2 pairs at 2.84 Å, all at 2.94 Å, half of the Mn1–Mn2 pairs at 3.03 Å, half at 5.08 Å, none of the Mn2–Mn2 pairs at 5.26 Å and all at 5.29 Å)", "energy_meV_per_magnetic_atom": -12.1}, {"order": "spins opposed in all of the Mn2–Mn2 pairs at 2.84 Å, all at 2.94 Å, half of the Mn1–Mn2 pairs at 3.03 Å, half at 5.08 Å, none of the Mn2–Mn2 pairs at 5.26 Å and none at 5.29 Å", "energy_meV_per_magnetic_atom": -8.5}, {"order": "parallel spins", "energy_meV_per_magnetic_atom": 0}]}, "structure": {"cell": {"a": 10.506, "b": 5.764, "c": 5.779, "beta": 122.88}, "sites": [["Mg", "2a", 0, 0, 0], ["Mn", "2a", 0.366, 0, 0.6158], ["Mn", "4b", 0.1149, 0.2548, 0.618], ["Ti", "2a", 0.3658, 0, 0.1318], ["O", "2a", 0.1336, 0, 0.8582], ["O", "2a", 0.1399, 0, 0.4154], ["O", "2a", 0.5802, 0, 0.8067], ["O", "2a", 0.5901, 0, 0.377], ["O", "4b", 0.3641, 0.2175, 0.374], ["O", "4b", 0.3656, 0.2255, 0.8669]], "relaxed_in": "r²SCAN+U (U = 1.7 eV on Mn and 1.4 eV on Ti)", "starting_structure": "a calculated one from the Materials Project"}, "ground_state": {"method": "r²SCAN+U", "program": "dft", "energy_above_hull_meV_per_atom": 92}, "notes_on_the_results": {"notes": ["By their coarse meshes of k-points, the list's energies can be several meV off.", "Spins are opposed in all of the Mn2–Mn2 pairs at 2.83 Å and in all at 2.94 Å.", "This is the lowest state found from 13 collinear starts. The list's distances and energies, per Mn, are from rougher runs with fewer k-points, on the structure relaxed from parallel spins. With the two compared states relaxed and with the full k-points, this state lies 14.5 meV per Mn below parallel spins. The order that is lowest in the list ends 0.6 meV per Mn above this one. In rougher runs, whose k-points may differ, another magnetic order lies level with the one that is given, and has a gap in r²SCAN+U that is about 0.4 eV narrower. The list leaves out further states, from +0.5 up.", "In its magnetic order, a distortion shifts atoms by up to 0.02 Å, which is averaged out in the structure that is given. Before that averaging, half of Mn2 has 6 O at 1.90 to 2.24 Å and half has 6 O at 1.90 to 2.24 Å.", "The electrons with a U may settle in several states, and this is the lowest that a search found in this cell."]}}